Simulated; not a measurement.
{"molecule": "MoCpH2", "what": "The cross section and rate for the ionisation of (cyclopentadienyl)dihydridomolybdenum by electrons, with its polarisability, in the gas", "formula": "C5H7Mo", "ligands": {"Cp": "cyclopentadienyl"}, "about": "Each species is calculated as one molecule in vacuum, in its lowest form found. Molecules are chosen to fill series, and some have never been made.", "series": ["The ions of MCpH2, in the gas", "The ions of MoH2X, in the gas", "The ions of MoCpX2, in the gas", "The ions of MoCpₙH2, in the gas", "The ions of MoCp₃₋ₙHₙ, in the gas", "The ions of MoCpHₙ, in the gas"], "method": {"structure": "The lowest form found of the neutral, a quartet, from starts that the learned potential OrbMol-v2 proposed. It was relaxed in ωB97X-D3(BJ), in PySCF.", "cross_section": "The binary-encounter-Bethe (BEB) model of Kim and Rudd (Phys. Rev. A 50, 3954), a formula with no fitted constant, on the binding and kinetic energies of Hartree–Fock orbitals from PySCF 2.15.1. Those are in def2-TZVP. The level with the largest share (70%) of the orbital that ωB97X-D3(BJ)'s ion lacks is moved to ωB97M-V's vertical ionisation energy, as is any that lies above that, and the others keep Hartree–Fock's energies, which are often too deep. The rates depend strongly on those levels, so they're rougher than the peak. It's the total over all the ions that a collision gives, but leaves out excitation followed by autoionisation. Orbitals of like energies are listed together. Atoms beyond Ne have that basis uncontracted, and SBKJC core potentials, after Huo and Kim (Chem. Phys. Lett. 319, 576). Ionisation from those cores is left out.", "on_G₀W₀'s_levels": "The same sum, on ωB97X-D3(BJ)'s orbitals in that basis, with their binding energies from PySCF's G₀W₀ (density-fitted, by analytic continuation), and with no level moved. Each estimates a band of the photoelectron spectrum, without spin–orbit coupling, though beyond about 20 eV a real band often breaks up into satellites. Levels that DFT puts deeper than 40 eV only keep DFT's energies, and are marked so. A level's make-up is Löwdin's, in the free atoms' orbitals. Each spin has levels of its own, which only roughly stand for the ion's multiplets.", "dipole_and_polarisability": "ωB97M-V without its VV10 term, in PySCF, with all electrons in x2c-TZVPPall and diffuse functions. The polarisability is the electronic part alone, from the dipole in small static fields."}, "checks_against_measurements": ["On 1 measured peak cross section of a transition metal's compound, BEB on Hartree–Fock's levels is off by 0.30 Å² (2.0%), but that is too few to judge. BEB on G₀W₀'s levels is off by 9.7%.", "The rates, and the cross sections away from the peak, aren't checked.", "On 23 measured first photoelectron bands of transition metals' compounds (mostly closed shells), G₀W₀ is off by a mean of 0.25 eV (2.6%) and at most 0.7 eV, which passes the limit of 5% that was set beforehand. Their deeper levels aren't checked.", "On 16 measured polarisabilities (of hydrides, halides, three metallocenes and OsO4), ωB97M-V is off by a mean of 0.31 Å³ (3.6%), which passes the limit of 6% that was set beforehand, as do its trends. It had no case like this one, so this counts as unchecked."], "vertical_ionisation_energy_eV": {"ωB97M-V": 7.81, "PBE0-D3(BJ)": 7.79, "r²SCAN-D4": 7.76, "B2GP-PLYP-D3(BJ)": 7.73, "CCSD(T)": 7.81}, "Hartree–Fock_orbitals_[binding_eV,kinetic_eV,electrons]": [[9.1, 27.6, 1], [9.2, 30.4, 1, "moved to the ionisation energy"], [9.6, 25.4, 1], [10.1, 27.9, 1], [10.7, 34.8, 1], [10.8, 20.1, 1], [11.1, 26.8, 1], [11.2, 49.7, 2], [11.7, 31.8, 1], [11.8, 39.5, 1], [15.2, 36.7, 4], [15.5, 26.0, 2], [15.9, 33.9, 4], [20.1, 26.2, 2], [21.0, 35.9, 4], [27.1, 41.4, 4], [32.7, 38.8, 2], [47.3, 50.9, 2], [48.4, 49.8, 1], [53.2, 49.7, 3], [79.7, 33.2, 1], [83.9, 32.6, 1], [306.6, 435.9, 10]], "BEB_cross_section_Å²": {"8 eV": 0.0231, "10 eV": 0.393, "12 eV": 1.41, "15 eV": 3.38, "20 eV": 6.83, "30 eV": 11.7, "50 eV": 15.5, "70 eV": 16.2, "100 eV": 15.7, "200 eV": 12.4, "500 eV": 7.27, "1000 eV": 4.41}, "its_peak": {"eV": 72, "Å²": 16.2}, "BEB_rate_coefficient_for_Maxwellian_electrons_m³_per_s": {"kT = 2 eV": {"value": 7.2e-16, "with_the_methods'_highest_and_lowest_ionisation_energies": [7.2e-16, 7.4e-16]}, "kT = 3 eV": {"value": 4.8e-15, "with_the_methods'_highest_and_lowest_ionisation_energies": [4.8e-15, 4.8e-15]}, "kT = 5 eV": {"value": 2.7e-14, "with_the_methods'_highest_and_lowest_ionisation_energies": [2.7e-14, 2.7e-14]}, "kT = 10 eV": {"value": 1.2e-13, "with_the_methods'_highest_and_lowest_ionisation_energies": [1.2e-13, 1.2e-13]}}, "on_G₀W₀'s_levels": {"G₀W₀_levels_[binding_eV,kinetic_eV,electrons,make-up]": [[7.8, 42.3, 1, "66% Mo 4d"], [8.2, 41.4, 1, "58% Mo 4d, 26% C 2p"], [8.7, 48.0, 1, "84% Mo 4d"], [9.1, 25.5, 1, "51% C 2p, 40% H 1s"], [9.5, 35.5, 1, "41% Mo 4d, 34% C 2p"], [9.7, 21.4, 1, "49% H 1s, 30% C 2p"], [10.1, 30.7, 2, "46% C 2p, 24% Mo 4d"], [10.6, 32.0, 2, "38% C 2p, 34% Mo 4d"], [11.0, 34.0, 1, "44% Mo 4d, 35% C 2p"], [13.9, 37.2, 4, "78% C 2p"], [14.1, 26.7, 2, "86% C 2p"], [14.6, 34.6, 4, "69% C 2p, 27% H 1s"], [18.3, 26.6, 2, "55% C 2p, 29% H 1s"], [18.7, 36.7, 4, "48% C 2p, 25% C 2s"], [23.3, 42.3, 4, "55% C 2s, 29% C 2p"], [27.7, 39.5, 2, "62% C 2s, 24% C 2p"], [43.7, 50.6, 2, "98% Mo 4p", "DFT's"], [44.4, 49.8, 1, "97% Mo 4p", "DFT's"], [46.2, 50.0, 3, "98% Mo 4p", "DFT's"], [71.3, 33.3, 1, "96% Mo 4s", "DFT's"], [73.2, 33.1, 1, "96% Mo 4s", "DFT's"], [280.6, 435.4, 10, "99% C 1s", "DFT's"]], "BEB_cross_section_Å²": {"8 eV": 0.0148, "10 eV": 0.615, "12 eV": 2.11, "15 eV": 4.51, "20 eV": 8.59, "30 eV": 14.1, "50 eV": 18.1, "70 eV": 18.7, "100 eV": 18.0, "200 eV": 14.1, "500 eV": 8.17, "1000 eV": 4.94}, "its_peak": {"eV": 68, "Å²": 18.7}, "BEB_rate_coefficient_for_Maxwellian_electrons_m³_per_s": {"kT = 2 eV": 1e-15, "kT = 3 eV": 6.4e-15, "kT = 5 eV": 3.4e-14, "kT = 10 eV": 1.5e-13}, "agreement": "Its first level, at 7.84 eV, is within 1% of ωB97M-V's vertical ionisation energy without its spin–orbit shift. Its peak is 15% above that on Hartree–Fock's levels, and its rate at kT = 3 eV is 34% above theirs."}, "in_ωB97M-V": {"dipole_moment_D": 3.85, "mean_polarisability_Å³": 14.4}, "atoms_in_ωB97X-D3(BJ)_Å": "Mo 0.000 0.000 0.000; C -1.010 -0.118 2.116; C -1.966 -0.622 1.205; C -1.434 -1.811 0.607; C -0.149 -2.041 1.148; C 0.138 -0.968 2.050; H -1.106 0.780 2.726; H -2.945 -0.189 0.999; H -1.940 -2.434 -0.130; H 0.524 -2.860 0.894; H 1.054 -0.851 2.631; H 0.407 1.696 0.066; H 1.346 -0.443 -1.019", "run_times": ["ωB97X-D3(BJ) relaxations of a neutral species, with its vibrations, and its single points in four functionals and with spin–orbit coupling, and its ions at that structure, its Hartree–Fock orbitals and its dipole in small fields, in PySCF (13 atoms): 566 s on 8 vCPUs (AMD EPYC).", "ωB97X-D3(BJ) single points of a neutral and its cation, with the neutral's Hartree–Fock orbitals and G0W0 levels, in PySCF (13 atoms): 112 s on 4 vCPUs (Intel Xeon)."]}